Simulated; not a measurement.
{"property": "migration barrier of a dopant or an impurity", "host": "HfZrO4", "host_structure": "ordered ferroelectric", "guest": "La", "defect": "interstitial La", "charge": 3, "unpaired_electrons": 0, "choice_of_charge": "Only this charge was tried. It needn't be the stable one at a given Fermi level.", "definition": "The highest point of the lowest path that was found on which the guest can travel without end in at least one direction, counted from the defect's lowest form (a form is a relaxed local minimum), at a fixed charge and spin. As for diffusion in equilibrium, the path needn't pass through that form, though a guest that starts there has to get out of it first. The guest may take a host atom's site while that atom stays beside it (within 3.3 Å for the lowest form, unless the path has a lower one, and about 4.7 Å on the way, or 0.3 Å more in the larger cell). It leaves out the energy to form the defect, and any trapping at others.", "method": "Plane-wave PAW DFT in our DFT code, on the host's r²SCAN lattice, with the supercell fixed and all atoms free. Forms were relaxed from many starts and joined by climbing-image elastic bands, in r²SCAN at 420 eV, in 96 sites with one mean-value k-point. The search then went on from its low forms and hops in 240 sites with the Γ point. In all it took 271 relaxations and 196 bands in r²SCAN. r²SCAN's barrier is from single points on the deciding structures, at 520 eV with one mean-value k-point. HSE06's adds to each of those the change from r²SCAN to HSE06 in the 96-site cell, where both relaxed the forms and the bands. HSE06 had no search of its own. The barrier has no spin polarisation. Single points at 420 eV, with the searches' k-points, then tested the lowest form and the highest saddle against r²SCAN's triplet and, if that lay under 2.5 eV above, against a start with opposite spins. Warnings about magnetism can come from those. A charged cell has a uniform background, and no correction, which would nearly cancel in a barrier. There is no zero-point, thermal, spin–orbit or added dispersion term.", "known_errors": "Against measured barriers of interstitials, r²SCAN missed 13 in covalent semiconductors, mostly silicon, by 0.11 eV on average (at worst 0.75 too low); 5 of H, Li and He in TiO₂, SnO₂ and In₂O₃ by 0.42 eV on average (at worst 1.15 too low); and 10 loosely measured ones, most in nitrides, by 0.43 eV on average (at worst 1.15 too low). HSE06 did about as well. None was of a halogen or in HfO₂, ZrO₂ or Al₂O₃, and a measured barrier can include trapping or be along a harder direction. The search can miss a lower form or path. A second one, with other random starts and twice the effort, moved 3 of 97 barriers by over 0.1 eV. VASP, on the same structures, came within 0.02 eV of 18 r²SCAN barriers of closed-shell defects in hosts with a gap, on average, and 0.11 at worst.", "doubts": ["Some of these results are doubtful; see the notes after them."], "migration_barrier_eV": {"r2SCAN": 3.22, "HSE06": null}, "r2SCAN_barrier_is_for_travel": "along [0 0 1]", "why_null": {"HSE06": "The lowest form slid away in the smaller cell, where HSE06's change is taken."}, "directions": {"about": "These are r²SCAN's as relaxed, and those by extent count from form A. Directions and planes are in the conventional cell, and stand for their equivalents, which together may span more dimensions than one path does. All but the lowest had a lighter search, and so are upper bounds.", "r2SCAN_barriers_by_extent_of_travel_eV": {"along [0 0 1]": 3.22, "within the (0 1 0) plane": 3.41, "in all three dimensions": 4.47}, "if_it_never_rests_on_a_host_site": {"r2SCAN_barrier_eV": 1.61, "from_a_form_whose_r2SCAN_energy_is_eV": 1.92, "which_is": "La between the sites. Nearest to the guest are 8 O at 2.17 to 2.68 Å."}}, "path": {"about": "Structures and energies here are r²SCAN's as relaxed, before the final single points, and energies count from form A. A letter stands for all of a form's copies by symmetry, and a hop may be taken either way. Up to five of the lowest forms are listed, with those on the path. Other atoms than those named may lie well off their sites.", "forms": {"A": {"r2SCAN_energy_eV": 0.0, "is": "La 0.3 Å from a site of Hf, with a displaced Hf atom 3.1 Å from it. Nearest to the guest are 7 O at 2.18 to 2.63 Å."}, "B": {"r2SCAN_energy_eV": 0.05, "is": "La on a site of Hf, with a displaced Hf atom 3.2 Å from it. Nearest to the guest are 7 O at 2.20 to 2.54 Å."}, "C": {"r2SCAN_energy_eV": 0.16, "is": "La 0.4 Å from a site of Hf, with a displaced Hf atom 3.0 Å from it. Nearest to the guest are 4 O at 2.13 to 2.39 Å and 2 O at 2.62 to 2.64 Å."}, "D": {"r2SCAN_energy_eV": 0.33, "is": "La 0.3 Å from a site of Zr, with a displaced Zr atom 3.1 Å from it. Nearest to the guest are 7 O at 2.17 to 2.60 Å."}, "E": {"r2SCAN_energy_eV": 0.55, "is": "La 0.4 Å from a site of Zr, with a displaced Zr atom 3.0 Å from it. Nearest to the guest are 4 O at 2.12 to 2.39 Å and 2 O at 2.62 to 2.63 Å."}, "F": {"r2SCAN_energy_eV": 2.08, "is": "La between the sites. Nearest to the guest are 4 O at 2.20 to 2.33 Å, 4 O at 2.54 to 2.73 Å and 1 Hf at 2.71 Å."}}, "hops": [{"hop": 1, "between": ["D", "E"], "largest_moves": "Zr by 2.4 Å and Zr by 2.2 Å", "r2SCAN_energies_along_it_eV": [0.33, 0.55, 1.54, 2.62, 2.93, 2.77, 2.15, 1.57, 0.76, 0.55]}, {"hop": 2, "between": ["E", "F"], "largest_moves": "Zr by 2.2 Å and La by 2.0 Å", "r2SCAN_energies_along_it_eV": [0.55, 0.75, 1.46, 2.53, 3.22, 2.84, 2.51, 2.18, 2.08], "is_the_highest": true}, {"hop": 3, "between": ["F", "D"], "largest_moves": "Zr by 2.5 Å, La by 2.1 Å and O by 1.2 Å", "r2SCAN_energies_along_it_eV": [2.08, 2.51, 3.11, 3.08, 3.08, 3.12, 3.05, 2.35, 1.23, 0.52, 0.33]}], "a_sequence_of_hops_that_repeats": [1, 2, 3], "at_the_highest_saddle": "Nearest to the guest are 4 O at 2.15 to 2.42 Å and 1 O at 2.62 Å.", "r2SCAN_top_of_the_lowest_path_found_that_passes_through_A_as_relaxed_eV": 3.3}, "r2SCAN_as_relaxed_by_sites_in_the_supercell_eV": {"96": 3.65, "240": 3.22, "96, for the larger cell's form and saddle": 3.28}, "structures": {"about": "The cells are the host's r²SCAN ones. The atoms are those within 4.5 Å of the guest, in Å from it, as r²SCAN relaxed them. The saddle needn't lie beside the lowest form.", "space_group": "Pc (7)", "conventional_cell_ang": [[5.079, 0.0, 0.0], [0.0, 5.051, 0.0], [-0.016, 0.0, 5.266]], "supercell_ang": [[10.173, -10.103, -5.266], [-10.173, -10.103, 5.266], [-5.046, -10.103, -10.531]], "lowest_form": ["La 0.00 0.00 0.00", "O -1.01 1.79 -0.71", "O 1.30 -1.35 -1.22", "O -1.45 -1.27 -1.43", "O 2.12 0.92 0.81", "O 1.21 -1.20 1.92", "O -1.10 1.17 2.00", "O -1.30 -1.45 1.76", "O 1.52 1.43 -1.76", "Hf -0.06 -0.09 3.12", "O -0.86 0.85 -3.24", "Hf -0.12 -2.59 -2.40", "Hf -0.20 2.62 -2.41", "Zr 2.47 2.61 -0.14", "Zr 2.55 -2.59 -0.11", "O -3.47 0.82 0.75", "Zr 2.42 -0.18 -2.73", "O -0.90 -3.54 -0.63", "Zr -2.71 -2.56 -0.13", "Zr -2.76 2.58 -0.09", "Zr -2.70 -0.16 -2.73", "O 1.42 1.37 3.31", "Zr -2.95 -0.17 2.51", "Zr 2.91 0.11 2.56", "Hf 0.15 -2.94 2.68", "O 1.13 3.55 1.48", "Hf -0.22 2.85 2.85", "O -1.45 3.65 1.28", "O 3.76 -1.16 -1.36", "O 3.72 -1.46 1.27", "O -3.44 1.55 -1.88", "O 1.13 -1.55 -3.77", "O 1.11 3.92 -1.18", "O 1.38 -3.92 1.02", "O -3.98 -1.15 -1.16", "O 1.65 -3.67 -1.77"], "highest_saddle": ["La 0.00 0.00 0.00", "O -1.61 -0.06 1.43", "O -1.46 0.42 -1.59", "O 2.21 0.49 -0.13", "O 0.73 -2.14 -0.87", "O 1.20 -0.23 2.31", "O 0.58 2.56 -0.92", "Hf 2.33 -1.43 0.84", "O -1.81 -2.14 -0.67", "Zr -0.83 2.72 0.57", "Zr -0.70 -1.39 -2.52", "O 1.17 -0.22 -2.74", "O 0.69 2.42 1.82", "O 0.73 -2.61 1.75", "Hf 2.12 1.44 -2.05", "Zr -0.61 -1.28 3.09", "Hf -3.22 -1.24 0.73", "Zr -0.58 -3.63 0.39", "O -1.86 -2.58 1.95", "O -2.14 3.02 -0.87", "O -3.92 0.42 -0.22", "O -2.06 2.68 2.15", "Hf -3.23 1.40 -1.97", "O 3.30 -2.30 -0.69", "Hf 1.94 1.39 3.35", "O -1.35 0.43 3.91", "O 4.09 -0.44 1.26", "O 3.18 2.88 -0.79", "O 0.71 2.42 -3.57", "O -1.33 -0.36 -4.16", "O 3.21 2.38 1.93", "Hf 2.11 3.83 0.73", "O 4.10 0.58 -1.65", "O 0.67 -2.64 -3.53"]}, "notes_on_the_results": {"doubts": ["r²SCAN's barrier changed by -0.43 eV from the smaller supercell to the larger, so it may not be converged in the cell's size.", "In r²SCAN a form with the displaced host atom further from the guest, or the host further rearranged, lies up to 0.4 eV below the lowest compact form. It isn't the zero here, so the barrier may be too low by that much, or the defect may break up before it travels.", "The r²SCAN search in 96 sites also met a path whose top is at only about 2.9 eV. It isn't counted, since it has a dip that relaxes to a form in which the whole supercell distorts, which may be an effect of its size. That top counts from the lowest compact form too, so that path's own barrier is higher if it passes a lower form.", "The lowest form's or the saddle's largest moves, in the smaller cell and then in HSE06, add up to over 0.8 Å, so HSE06's value is less sure."]}, "warnings_in_any_run_including_those_set_aside": {"cutoff_below_recommended": "The cutoff of 420 eV is below the recommended 500 eV.", "changed_orbitals": "An atom's p, d or f electrons moved to other orbitals or atoms between two SCF runs.", "neb_end_point": "The last end point has a residual force of 0.109 eV/Å, so the barrier from this end point is underestimated.", "barrier_in_doubt": "The path is highest at an end point, so it has no barrier, to the accuracy of force_tolerance.", "lost_moment": "An atom or the cell lost its initial magnetic moment."}, "run_times": ["a first look at one charge, with several r²SCAN relaxations side by side, in our DFT code (97 atoms): 290 s on 16 vCPUs (AMD EPYC).", "a stretch of the search, which is many r²SCAN relaxations and elastic bands, in our DFT code, 11 runs (97 to 241 atoms): 669 to 10,365 s each on 16 vCPUs (AMD EPYC).", "r²SCAN single point, in our DFT code, 2 runs (97 atoms): 28 to 29 s each on 16 vCPUs (AMD EPYC).", "r²SCAN single point, at the higher cutoff and on the finer mesh, in our DFT code, 7 runs (241 atoms): 91 to 115 s each on 16 vCPUs (AMD EPYC).", "relaxations in r²SCAN and then in HSE06, in our DFT code, 3 runs (97 atoms): 140 to 144 s each on 16 vCPUs (AMD EPYC).", "elastic bands in r²SCAN and then in HSE06, with their ends' relaxations, in our DFT code, 4 runs (97 atoms): 879 to 1,196 s each on 16 vCPUs (AMD EPYC).", "HSE06 single point, in our DFT code (97 atoms): 72 s on 16 vCPUs (AMD EPYC).", "r²SCAN single points that test a closed shell against spin-polarised states, in our DFT code, 3 runs (97 to 241 atoms): 78 to 228 s each on 16 vCPUs (AMD EPYC)."]}